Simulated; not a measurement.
{"formula": "FeWN2", "space_group": "P6_3/mmc", "property": "electric field gradients and quadrupole couplings", "method": {"name": "r²SCAN", "program": "dft", "known_error": "In our tests on 74 crystals, none a known magnet or with a U, 83 quadrupole couplings lay typically 10% from the measured ones, but small ones can be far off, and in four salts with nearly degenerate d orbitals Fe's Mössbauer splittings were mostly 1.6 to 3 times too large."}, "notes": ["The gradients are for atoms at rest. Vzz is the tensor's principal value of largest size. A coupling is the size of eQVzz/h, for the isotope's tabulated quadrupole moment Q (Stone, IAEA, INDC(NDS)-0833, 2021).", "Spin–orbit coupling is left out, which can move the gradients at and beside W. In our tests it moved some heavy elements' by next to nothing, and Bi's in Bi₂Se₃ by over half.", "We haven't compared a gradient at W with measurement, so the known error doesn't cover it.", "The gradients are those of the magnetic state, whose order, uneven filling of the orbitals or slight distortion can give a site a gradient or an asymmetry that the structure's symmetry forbids. Where it makes a site's atoms differ, the largest is given. An NQR line leaves out the hyperfine field of that order, which would split it.", "The remaining notes are on the crystal's structure and ground state.", "r²SCAN can give a metal moments that are too large, or that the real one lacks, and can choose the wrong order."], "caution": "Some of these results are doubtful; see the notes after them.", "structure": {"cell": {"a": 2.87, "c": 11.011}, "sites": [["Fe", "2a", 0, 0, 0], ["W", "2b", 0, 0, 0.25], ["N", "4f", "1/3", "2/3", 0.1316]], "relaxed_in": "r²SCAN", "starting_structure": "a calculated one from the Materials Project"}, "values": {"sites": {"Fe": {"Vzz_1e21_V_per_m2": -1.64, "asymmetry": 0.0}, "W": {"Vzz_1e21_V_per_m2": -3.88, "asymmetry": 0.0}, "N": {"Vzz_1e21_V_per_m2": -0.46, "asymmetry": 0.0, "Vzz_axis": "along c", "isotope": "14N", "quadrupole_coupling_size_MHz": 0.228, "highest_NQR_line_MHz": 0.171}}}, "ground_state": {"method": "r²SCAN", "program": "dft", "energy_above_hull_meV_per_atom": 0, "magnetic_order": "antiferromagnetic"}, "notes_on_the_results": {"notes": ["By Löwdin's projections, N's p orbital along the axis of Vzz holds 1.48 electrons, and the two across it 1.42 each on average. These counts move charge from anions to cations, so they compare only between sites with like neighbours, and to about 0.03 electron. In our tests an imbalance of under 0.2 electron followed the gradient poorly.", "At Fe and W, a coarser mesh of k-points may change the gradient by up to a quarter, or by 0.04 × 10²¹ V/m² where it is small."]}, "run_times": {"this_property": ["r²SCAN single point with electric field gradients, 2 runs (8 atoms, spin-polarised): 23 s (2,904 k-points) and 45 s (6,272 k-points) on 16 vCPUs (AMD EPYC).", "r²SCAN single point (8 atoms, 1,445 k-points, spin-polarised): 13 s on 16 vCPUs (AMD EPYC).", "Together these used 22 vCPU-minutes."]}}